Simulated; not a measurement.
{"formula": "CuInSn", "space_group": "F-43m", "property": "plasma frequency and Fermi velocity", "method": {"name": "r²SCAN", "program": "The DFT code and BoltzTraP2 26.3.1", "known_error": "In our tests on 28 metals, its plasma frequencies missed the measured ones by 13% in the median and were mostly too high, most of all in the magnets Fe and FeSn, at 1.7 and 2.6 times the measured."}, "notes": ["BoltzTraP2 interpolated the bands from 120 irreducible k-points. The sums over the Fermi surface are at 300 K, without spin–orbit coupling. The plasma frequency is Drude's, unscreened. All electrons are taken to have one mean free path λ, which isn't calculated. Correlations that make electrons heavier are left out.", "The remaining notes are on the crystal's structure and ground state.", "r²SCAN puts grey tin, the reference for Sn, about 0.1 eV per atom too far below white tin, the metal (against the real difference in Mehl et al., arXiv:2010.07168). So a metal's formation energy can be about 0.1 eV too high for each Sn atom, as our fit to measured intermetallics also finds, with a wide scatter. That changes its energy above the hull only where elemental Sn is a competing phase."], "values": {"plasma_frequency_eV": 7.72, "rms_fermi_velocity_1e5_m_per_s": 11.7, "resistivity_times_mean_free_path_1e-16_ohm_m2": 10.2}, "structure": {"cell": {"a": 6.35}, "sites": [["Cu", "4a", 0, 0, 0], ["In", "4c", 0.25, 0.25, 0.25], ["Sn", "4d", 0.75, 0.75, 0.75]], "relaxed_in": "r²SCAN", "starting_structure": "a calculated one from the Alexandria database"}, "ground_state": {"method": "r²SCAN", "program": "dft", "energy_above_hull_meV_per_atom": 26, "magnetic_order": "none"}, "notes_on_the_results": {"notes": ["On their own k-mesh, these sums have 0.36 states per eV and atom at the Fermi level."]}, "run_times": {"this_property": ["r²SCAN single point with band energies, 3 runs (3 atoms, 9×9×9 k-mesh): from 8 s (bands at 56 k-points) to 15 s (bands at 320 k-points) on 4 vCPUs (AMD EPYC), summing to 32 s.", "BoltzTraP2, band interpolation and Boltzmann transport, 2 runs (3 atoms, 4 bands): 10 s (56 irreducible k-points) and 11 s (120 irreducible k-points) on 4 vCPUs (AMD EPYC).", "Together these used 3.5 vCPU-minutes."]}}